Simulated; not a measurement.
{"formula": "Pd3AuAs8", "space_group": "R-3", "property": "electric field gradients and quadrupole couplings", "method": {"name": "r²SCAN", "program": "dft", "known_error": "These runs use's own PAW data, which differ from the ground state's."}, "notes": ["The gradients are for atoms at rest. Vzz is the tensor's principal value of largest size. A coupling is the size of eQVzz/h, for the isotope's tabulated quadrupole moment Q (Stone, IAEA, INDC(NDS)-0833, 2021). A site's number counts its element's sites in the structure's order.", "Spin–orbit coupling is left out, which can move the gradients at and beside Au. In our tests it moved some heavy elements' by next to nothing, and Bi's in Bi₂Se₃ by over half."], "caution": "Some of these results are doubtful; see the notes after them.", "values": {"sites": {"Pd": {"Vzz_1e21_V_per_m2": null}, "Au": {"Vzz_1e21_V_per_m2": -1.29, "asymmetry": 0.0, "Vzz_axis": "along c", "isotope": "197Au", "quadrupole_coupling_size_MHz": 17.1, "highest_NQR_line_MHz": 8.55}, "As1": {"Vzz_1e21_V_per_m2": 4.98, "asymmetry": 0.0, "isotope": "75As", "quadrupole_coupling_size_MHz": 37.5, "highest_NQR_line_MHz": 18.7}, "As2": {"Vzz_1e21_V_per_m2": -5.5, "asymmetry": 0.59, "isotope": "75As", "quadrupole_coupling_size_MHz": 41.3, "highest_NQR_line_MHz": 21.8}}}, "structure": {"cell": {"a": 8.593, "c": 10.545}, "sites": [["Pd", "9d", 0.5, 0, 0.5], ["Au", "3b", 0, 0, 0.5], ["As", "6c", 0, 0, 0.1157], ["As", "18f", 0.0115, 0.2613, 0.3694]], "relaxed_in": "r²SCAN", "starting_structure": "a calculated one, made by putting other elements into a structure from the Materials Project or the Crystallography Open Database and relaxing it with the learned potential PET-OMat"}, "ground_state": {"method": "r²SCAN", "program": "dft", "energy_above_hull_meV_per_atom": 8, "magnetic_order": "none"}, "notes_on_the_results": {"notes": ["In 10²¹ V/m², Vzz comes out as −1.88 (asymmetry 0.21) at Pd. That isn't given as a value, since it's what is left of large parts that cancel, on which our codes have disagreed.", "By Löwdin's projections in the DFT code, Au's d orbitals hold 9.39 electrons, and dxy + dx²−y² − (dxz + dyz)/2 − dz² is −0.04, with z along the axis of Vzz. These counts move charge from anions to cations, so they compare only between sites with like neighbours, and to about 0.03 electron. A positive imbalance makes Vzz more positive, but uneven p orbitals, which aren't counted, often outweigh it.", "The gradient at Au is less sure than the known error says. Those of linear gold(I) were 11 to 38% too small, and those of square-planar gold(III) up to 1.9 mm/s off, most of all where the measured one is near zero.", "At As1 and As2, a coarser mesh of k-points may change the gradient by up to a quarter, or by 0.04 × 10²¹ V/m² where it is small."]}, "run_times": {"this_property": ["r²SCAN single point with electric field gradients (12 atoms, 864 k-points): 64 s on 4 vCPUs (Intel Xeon).", "r²SCAN single point with electric field gradients on a coarser k-mesh as a check (12 atoms, 432 k-points): 80 s on 4 vCPUs (Intel Xeon).", "r²SCAN single point (12 atoms, 432 k-points): 15 s on 16 vCPUs (AMD EPYC).", "Together these used 14 vCPU-minutes."]}}